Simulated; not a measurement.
{"formula": "CaSnO3", "space_group": "Pnma", "property": "point defect", "of": {"defect": "interstitial H"}, "method": {"name": "DD-RSH-CAM supercell at one k-point, with the atoms held where r²SCAN left them after a search in PBEsol, and corrected for its size", "program": "VASP 6.6.1, with our DFT code for the band gap and the permittivities, and pydefect 0.10.1 for the correction", "known_error": "Hydrogen's levels were 0.13 eV from measured ones on average in eight semiconductors, though in wide gaps it came out deep where a shallow state is also seen."}, "notes": ["Charges from +1 to −1 were calculated, in a supercell of 80 atoms whose images lie 11.0 Å apart. There, at one mean-value k-point, away from Γ, VASP relaxed twelve defect structures with PBEsol, and then, with r²SCAN, the best at each charge that the defect held. A relaxation stops, often at its first step in the second functional, once it is predicted to gain under 4 meV more in the first or 8 meV in the second, and that gain is counted. One that runs out of steps may have up to 50 meV left. The size correction (after Kumagai and Oba) uses a static permittivity of 14 to 21 by axis.", "VASP then ran DD-RSH-CAM on four of the defect's structures and on the perfect cell, with the atoms held. Those are the states that were stable in r²SCAN or might become so, and the hybrid hasn't tested any other charge. The valence-band top is the perfect cell's highest level, moved by r²SCAN's step from its k-point to the true top, and the gap of 5.5 eV is DD-RSH-CAM's by our DFT code. These values leave out spin–orbit coupling, which hardly changes the ground state's gap. DD-RSH-CAM's share of exact exchange falls from 100% at short range to 25% at long range, which is the inverse of the crystal's electronic permittivity, and is half way between at 0.3 Å.", "Only its likeliest places were calculated, so a lower one may have been missed. Only the nearest neighbours are listed, so longer bonds may be left out.", "The remaining notes are on the crystal's structure and ground state.", "The gap in r²SCAN is typically 20 to 30% too narrow, by our tests."], "caution": "Some of these results are doubtful; see the notes after them.", "structure": {"cell": {"a": 5.684, "b": 7.894, "c": 5.513}, "sites": [["Ca", "4c", 0.0533, 0.25, 0.4859], ["Sn", "4a", 0, 0, 0], ["O", "4c", 0.4614, 0.25, 0.6036], ["O", "8d", 0.2013, 0.5543, 0.6979]], "relaxed_in": "r²SCAN", "starting_structure": "a measured one from the Crystallography Open Database"}, "values": {"host_band_gap_eV": 5.49, "stable_charges": [1, 0], "transition_levels": [{"charges": "+1/0", "above_valence_band_eV": 5.47, "below_conduction_band_eV": 0.02, "kind": "shallow donor"}]}, "ground_state": {"method": "r²SCAN", "program": "our DFT code", "energy_above_hull_meV_per_atom": 0, "magnetic_order": "none"}, "notes_on_the_results": {"notes": ["As the Fermi level rises through the gap, the defect's charge goes from +1 to 0. (+1/0) is shallow: no deeper state of its electron was found, and a hydrogen-like model with a calculated band mass of 0.41 free-electron masses binds it by roughly 0.022 eV. No negative state was found to be stable in the gap (though the crossing (+1/−1) lies only 0.42 eV inside the conduction band).", "Counting from the valence-band top, the study from r²SCAN's energies, in HSE06's gap of 4.2 eV, has (+1/0) shallow, about 0.022 eV from the conduction-band bottom by a hydrogen-like model.", "At a charge of +1, it has 1 O at 1.05 Å.", "These further numbers aren't settled. Another state at a charge of 0 isn't counted, since some of the charge is in a band. If it is counted, then by DD-RSH-CAM's own states, at +1, 0 and −1, (+1/0) lies 0.21 eV inside the conduction band. The energy of so spread an electron depends on the cell. At its one k-point, the perfect crystal's lowest empty level lies 0.73 eV above the conduction-band bottom, and the electron gains up to 0.45 eV by exchange with itself.", "A shallow level's depth isn't the hybrid's own, since the model takes its mass and permittivity from the study in r²SCAN. In our tests on nine oxides of Zn, Cd or main-group metals, DD-RSH-CAM's gap was always wider than the measured one, by 0.7 eV on average. So this gap may be too wide, and levels may lie nearer one edge or both than is given."]}, "run_times": {"this_property": ["Our DFT code, r²SCAN DFPT permittivity and Born charges with their ground state (20 atoms, 36 k-points, further k-points of its own for the field's response): 19 s on 16 vCPUs (AMD EPYC).", "Our DFT code, RPA@r²SCAN dielectric matrix at one q-point with its ground state (20 atoms, 2 k-points, 1,032 empty bands, 150 eV screening cutoff): 15 s on 16 vCPUs (AMD EPYC).", "Our DFT code, DD-RSH-CAM single point (20 atoms, 24 k-points): 42 s on 16 vCPUs (AMD EPYC).", "Our DFT code, DD-RSH-CAM's screened stand-in single point with band energies (20 atoms, 24 k-points, bands at 3 k-points): 63 s on 16 vCPUs (AMD EPYC).", "Our DFT code, r²SCAN single point (20 atoms, 36 k-points): 11 s on 4 vCPUs (AMD EPYC).", "Our DFT code, HSE06 single point with band energies (20 atoms, 24 k-points, bands at 3 k-points): 56 s on 16 vCPUs (AMD EPYC).", "Our DFT code, r²SCAN single point with band energies (20 atoms, 90 k-points, bands at 4 k-points): 15 s on 4 vCPUs (AMD EPYC).", "Our DFT code, r²SCAN DFPT Γ-point phonons, permittivity and Born charges with their ground state (20 atoms, 36 k-points, further k-points of its own for the field's response): 36 s on 16 vCPUs (AMD EPYC).", "pydefect, finite-size charge corrections, 17 runs: 1 to 2 s each on 4 vCPUs (AMD EPYC), summing to 33 s.", "Its runs, timed or not, include those on the perfect crystal, and the semilocal search for the defect's structures."]}}